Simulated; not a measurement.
{"subject": "A step of wet etching: the Si–H bond of SiH₂(NH₂)–H, attacked in water by F⁻, with 3 further water molecules", "context": "The cluster is a free molecule that stands for one site of hydrogen-rich nitride or polysilazane, with no lattice to hold it. The etchant is met in ammonium fluoride and buffered HF. Clusters and etchants are crossed systematically, so this needn't be a workable etch, and one step's rate isn't a film's etch rate.", "cluster_smiles": "N[SiH2:1][H:2]", "etchant_smiles": "[F-:3]", "numbered_atoms": "1 is the centre, 2 leaves it, and 3 or an atom like it attacks. Protons on N, O, S and halogens are free to move, so the names are of the starting forms.", "total_charge": -1, "method": {"search": "A learned potential (OrbMol-v2), with a correction for the solvent that we fitted to DFT, searched at random for the complexes, intermediates and saddles, with protons passing directly or by way of the other molecules. It kept only paths on which the named etchant breaks the named bond, though a water may bind the centre too, and which leave the cluster's other bonds whole. So an attack by another of the molecules, on another bond or on a capping group may be faster. Most of that search ran on a quicker network that we taught to copy the potential, which then refined the lowest. All structures are closed shells, so no path by way of radicals, or of the solid's own electrons and holes, was searched.", "structures_and_vibrations": "B3LYP-D4 in PySCF, in a C-PCM continuum of water with SMD's radii (but at least 2 Å for metals), then converged the lowest candidates, followed each saddle downhill to both its ends by relaxations in short steps, and gave the vibrations, by differences of its forces. Its basis is def2-SVP on H to F, and def2-TZVP on heavier atoms without the main groups' f functions, with diffuse functions on N, chalcogens and halogens. Every structure, vibration and energy here is from DFT or beyond. ", "energies": "Final energies are single points by PySCF, in the def2-TZVPD basis with density fitting, in SMD's continuum of water at 25 °C, with SMD18's radii for Br and I and at least 2 Å for each metal. Elements past Kr have def2's scalar-relativistic core potentials, and there is no other relativity, no spin–orbit coupling and no counterpoise correction. The second continuum is C-PCM, with 1.2 times the van der Waals radii (1.32 Å for H, and at least 2.4 Å for metals) and no surface tensions. The values in a vacuum are on the same structures. There most ions with two or more negative charges don't bind their last electrons, which only the basis holds in. CCSD(T) is a composite estimate of its basis limit in a vacuum, with ωB97M-V's solvation energy added: Hartree–Fock in quadruple zeta, MP2's correlation extrapolated from triple and quadruple zeta (both by PySCF), and Psi4's DLPNO-CCSD(T) less its local MP2 in triple zeta, with its normal cut-offs, but for a tight one on pairs and looser ones on triples. The bases are jun-cc-pV(n+d)Z for H, B to F and Al to Cl, cc-pwCVnZ for the d block, and aug-cc-pwCVnZ less its highest diffuse shell for the heavier p block, with core potentials from Cu on. The d block's outer cores and the heavier p block's d shells are correlated, and other cores are frozen. On 14 small reactions of ours, the local approximation was 0.014 eV (0.6% of their mean size) from canonical CCSD(T) on average, and at most 0.04 eV (3%), and bound every complex a little too weakly.", "charges_and_bond_orders": "Charges, Wiberg's bond orders (both in intrinsic atomic orbitals) and frontier levels are ωB97M-V's in SMD. Atoms are numbered by their lines in that point's own structure, and angles are in degrees.", "free_energies": "A free energy adds to each method's energy the zero-point and thermal terms of a rigid rotor and harmonic oscillator, with Grimme's free-rotor entropy for soft modes, at 1 mol/L. Each state is the lowest arrangement that was found for it, with no symmetry number or entropy of conformers, so values are for one bond. Changes of conformer and of hydrogen bonds, the moves of protons away from an intermediate's centre or within the reactants' and products' complexes, and a metal's uptake of water are all taken to be fast.", "barriers_and_rates": "The barrier is the largest rise in free energy along the path, from the separate reactants, their complex, or any intermediate that is reached before that rise's top. B3LYP-D4, with estimated thermal terms, judges which minima off the path are so reached. But where such a minimum seemed deep enough to raise the barrier, and its way in lay within about 30 kJ/mol of that top, ωB97M-V at 25 °C settles it for all methods. Every method's barrier is along the path that is lowest by ωB97M-V, which needn't be its own lowest. Rates are Eyring's, with no tunnelling or recrossing. The continuum is that of pure water at 25 °C at every temperature, which is a rough stand-in for a hot or concentrated bath, and its own entropy is counted in the energy. Bringing molecules together costs a gas's entropy here, so a barrier from the separate reactants probably grows too fast with temperature, by roughly 15 kJ/mol in 100 K, and these rates give no reliable activation energy."}, "known_errors": "These calculations missed their check against measurements, in every method. On 31 measured rates of molecules in water, ωB97M-V's barriers are 13 kJ/mol (17%) off on average, which is over a hundredfold in rate. It orders 49 of 53 clearly different pairs of molecules' rates rightly, but its differences are about as far off as the measured ones are large. Against 19 etch rates of Si, Ge and their compounds, each taken as one site's barrier, it's 27 kJ/mol (30%) off, and orders only 16 of 21 clear pairs rightly, so it doesn't predict selectivities. Its 22 activation energies are 30 kJ/mol (51%) too low on average. No molecule tested an oxidation, fluoride's attack on Si, or any bond of Si or Ge but Si–O, and nothing tested HfO₂, ZrO₂, a low-k film or any III–V compound but AlN. For Si–Si and Si–H bonds, ωB97M-V's barriers are 4 kJ/mol (5%) off on average against five etch rates of silicon, in baths with no oxidant. In our own tests, three new searches in place of the one, with an earlier and less thorough way of following them up, moved 102 barriers by 4 kJ/mol (6%) on average, 13 of them by over 10, and by at most 26. Converging and vibrating the structures again in a triple-zeta basis on every atom moved 21 smaller cases' barriers by 1.2 kJ/mol (1.4%) on average, and by at most 4. The forces leave out the grid's response. Adding it, on a finer grid, moved 34 structures' free energies by 0.3 kJ/mol on average (0.4% of a typical barrier), and by at most 3.", "separate_reactants": {"about": "The zero of every level is the cluster alone at 1 mol/L, and the etchant together with its waters at 1 mol/L, each in the continuum.", "cluster": {"centre": "Si2", "centre's_charge": 0.96, "centre's_neighbours": [{"atoms": "Si2–H5", "group": "H, which leaves", "length_ang": 1.484, "bond_order": 0.93, "charge": -0.17}, {"atoms": "Si2–N1", "group": "NH₂", "length_ang": 1.726, "bond_order": 0.86, "charge": -1.05, "hydrogen_bonds_accepted": 0, "angle_from_the_leaving_atom": 108}, {"atoms": "Si2–H6", "group": "H", "length_ang": 1.485, "bond_order": 0.93, "charge": -0.17, "angle_from_the_leaving_atom": 110}, {"atoms": "Si2–H7", "group": "H", "length_ang": 1.493, "bond_order": 0.88, "charge": -0.2, "angle_from_the_leaving_atom": 107}], "highest_filled_eV": -9.718, "lowest_empty_eV": 1.285}, "etchant_with_its_waters": {"molecules": "F⁻ + 3 H₂O", "highest_filled_eV": -11.043, "imaginary_modes_counted_as_real_per_cm": ["44i"]}}, "mechanism": "associative: the centre takes a new group, and the bond breaks afterwards", "lowest_path_found": [{"point": "the reactants' complex", "molecules": "SiH₅N + F⁻ + 3 H₂O", "free_energy_at_25_C_kJ_per_mol": {"ωB97M-V": 30.0, "PBE0-D3(BJ)": 26.4, "r²SCAN-D4": 25.9, "LC-ωPBE-D3(BJ)": 31.9, "CCSD(T)": 31.5, "ωB97M-V in C-PCM": 30.0}, "energy_without_thermal_terms_by_ωB97M-V_kJ_per_mol": -21.2, "centre": "Si2", "centre's_charge": 0.95, "centre's_neighbours": [{"atoms": "Si2–H3", "group": "H, which leaves", "length_ang": 1.484, "bond_order": 0.93, "charge": -0.17}, {"atoms": "Si2–N1", "group": "NH₂", "length_ang": 1.733, "bond_order": 0.84, "charge": -1.02, "hydrogen_bonds_accepted": 1, "angle_from_the_leaving_atom": 108}, {"atoms": "Si2–H10", "group": "H", "length_ang": 1.491, "bond_order": 0.9, "charge": -0.19, "angle_from_the_leaving_atom": 108}, {"atoms": "Si2–H11", "group": "H", "length_ang": 1.484, "bond_order": 0.94, "charge": -0.17, "angle_from_the_leaving_atom": 110}], "imaginary_modes_counted_as_real_per_cm": ["6i"]}, {"point": "saddle 1", "what": "Between the two ends of its descents, Si2–F4 forms.", "unstable_mode_per_cm": "85i", "that_mode_mostly_changes": ["Si2–F4"], "free_energy_at_25_C_kJ_per_mol": {"ωB97M-V": 45.1, "PBE0-D3(BJ)": 46.2, "r²SCAN-D4": 41.1, "LC-ωPBE-D3(BJ)": 50.1, "CCSD(T)": 49.8, "ωB97M-V in C-PCM": 45.7}, "energy_without_thermal_terms_by_ωB97M-V_kJ_per_mol": -20.4, "centre": "Si2", "centre's_charge": 0.95, "centre's_neighbours": [{"atoms": "Si2–H3", "group": "H, which leaves", "length_ang": 1.481, "bond_order": 0.91, "charge": -0.19}, {"atoms": "Si2–N1", "group": "NH₂", "length_ang": 1.751, "bond_order": 0.8, "charge": -0.99, "hydrogen_bonds_accepted": 1, "angle_from_the_leaving_atom": 116}, {"atoms": "Si2–F4", "group": "F", "length_ang": 2.32, "bond_order": 0.14, "charge": -0.69, "hydrogen_bonds_accepted": 2, "angle_from_the_leaving_atom": 78}, {"atoms": "Si2–H10", "group": "H", "length_ang": 1.511, "bond_order": 0.87, "charge": -0.24, "angle_from_the_leaving_atom": 102}, {"atoms": "Si2–H11", "group": "H", "length_ang": 1.484, "bond_order": 0.9, "charge": -0.19, "angle_from_the_leaving_atom": 114}]}, {"point": "intermediate 1", "what": "an adduct", "molecules": "SiH₅NF⁻ + 3 H₂O", "free_energy_at_25_C_kJ_per_mol": {"ωB97M-V": 36.1, "PBE0-D3(BJ)": 37.7, "r²SCAN-D4": 32.2, "LC-ωPBE-D3(BJ)": 42.4, "CCSD(T)": 39.4, "ωB97M-V in C-PCM": 35.3}, "energy_without_thermal_terms_by_ωB97M-V_kJ_per_mol": -29.1, "centre": "Si2", "centre's_charge": 0.98, "centre's_neighbours": [{"atoms": "Si2–H3", "group": "H, which leaves", "length_ang": 1.492, "bond_order": 0.88, "charge": -0.22}, {"atoms": "Si2–N1", "group": "NH₂", "length_ang": 1.764, "bond_order": 0.77, "charge": -0.99, "hydrogen_bonds_accepted": 1, "angle_from_the_leaving_atom": 119}, {"atoms": "Si2–F4", "group": "F", "length_ang": 1.969, "bond_order": 0.26, "charge": -0.66, "hydrogen_bonds_accepted": 2, "angle_from_the_leaving_atom": 84}, {"atoms": "Si2–H10", "group": "H", "length_ang": 1.494, "bond_order": 0.88, "charge": -0.22, "angle_from_the_leaving_atom": 116}, {"atoms": "Si2–H11", "group": "H", "length_ang": 1.54, "bond_order": 0.82, "charge": -0.29, "angle_from_the_leaving_atom": 96}], "imaginary_modes_counted_as_real_per_cm": ["36i"]}, {"point": "saddle 2", "what": "Between the two ends of its descents, H8 moves from O5 to N1.", "unstable_mode_per_cm": "1037i", "that_mode_mostly_changes": ["N1–H8", "O5–H8"], "free_energy_at_25_C_kJ_per_mol": {"ωB97M-V": 50.1, "PBE0-D3(BJ)": 44.0, "r²SCAN-D4": 37.1, "LC-ωPBE-D3(BJ)": 52.0, "CCSD(T)": 55.7, "ωB97M-V in C-PCM": 45.2}, "energy_without_thermal_terms_by_ωB97M-V_kJ_per_mol": -10.1, "centre": "Si2", "centre's_charge": 1.0, "centre's_neighbours": [{"atoms": "Si2–H3", "group": "H, which leaves", "length_ang": 1.49, "bond_order": 0.89, "charge": -0.22}, {"atoms": "Si2–N1", "group": "NH₂", "length_ang": 1.903, "bond_order": 0.55, "charge": -0.9, "hydrogen_bonds_accepted": 1, "angle_from_the_leaving_atom": 90}, {"atoms": "Si2–F4", "group": "F", "length_ang": 1.836, "bond_order": 0.37, "charge": -0.68, "hydrogen_bonds_accepted": 1, "angle_from_the_leaving_atom": 87}, {"atoms": "Si2–H10", "group": "H", "length_ang": 1.49, "bond_order": 0.9, "charge": -0.21, "angle_from_the_leaving_atom": 118}, {"atoms": "Si2–H11", "group": "H", "length_ang": 1.489, "bond_order": 0.89, "charge": -0.22, "angle_from_the_leaving_atom": 123}], "other_changing_bonds": [{"atoms": "N1–H8", "length_ang": 1.313, "bond_order": 0.43}, {"atoms": "O5–H8", "length_ang": 1.205, "bond_order": 0.44}]}, {"point": "intermediate 2", "what": "an adduct", "molecules": "SiH₆NF + OH⁻ + 2 H₂O", "free_energy_at_25_C_kJ_per_mol": {"ωB97M-V": 30.7, "PBE0-D3(BJ)": 26.0, "r²SCAN-D4": 23.7, "LC-ωPBE-D3(BJ)": 31.9, "CCSD(T)": 33.6, "ωB97M-V in C-PCM": 33.5}, "energy_without_thermal_terms_by_ωB97M-V_kJ_per_mol": -32.4, "centre": "Si2", "centre's_charge": 1.05, "centre's_neighbours": [{"atoms": "Si2–H3", "group": "H, which leaves", "length_ang": 1.486, "bond_order": 0.89, "charge": -0.22}, {"atoms": "Si2–N1", "group": "NH₃", "length_ang": 2.03, "bond_order": 0.43, "charge": -0.78, "hydrogen_bonds_accepted": 0, "angle_from_the_leaving_atom": 87}, {"atoms": "Si2–F4", "group": "F", "length_ang": 1.739, "bond_order": 0.44, "charge": -0.69, "hydrogen_bonds_accepted": 0, "angle_from_the_leaving_atom": 93}, {"atoms": "Si2–H10", "group": "H", "length_ang": 1.486, "bond_order": 0.89, "charge": -0.22, "angle_from_the_leaving_atom": 120}, {"atoms": "Si2–H11", "group": "H", "length_ang": 1.485, "bond_order": 0.9, "charge": -0.21, "angle_from_the_leaving_atom": 120}]}, {"point": "saddle 3", "what": "Between the two ends of its descents, Si2–O7 forms.", "unstable_mode_per_cm": "161i", "that_mode_mostly_changes": ["Si2–O7"], "free_energy_at_25_C_kJ_per_mol": {"ωB97M-V": 64.5, "PBE0-D3(BJ)": 65.1, "r²SCAN-D4": 55.2, "LC-ωPBE-D3(BJ)": 70.8, "CCSD(T)": 72.3, "ωB97M-V in C-PCM": 61.6}, "energy_without_thermal_terms_by_ωB97M-V_kJ_per_mol": -9.4, "centre": "Si2", "centre's_charge": 1.03, "centre's_neighbours": [{"atoms": "Si2–H3", "group": "H, which leaves", "length_ang": 1.509, "bond_order": 0.85, "charge": -0.25}, {"atoms": "Si2–N1", "group": "NH₃", "length_ang": 2.043, "bond_order": 0.42, "charge": -0.76, "hydrogen_bonds_accepted": 0, "angle_from_the_leaving_atom": 89}, {"atoms": "Si2–F4", "group": "F", "length_ang": 1.749, "bond_order": 0.44, "charge": -0.67, "hydrogen_bonds_accepted": 1, "angle_from_the_leaving_atom": 95}, {"atoms": "Si2–O7", "group": "OH", "length_ang": 2.508, "bond_order": 0.15, "charge": -0.94, "hydrogen_bonds_accepted": 2, "angle_from_the_leaving_atom": 175}, {"atoms": "Si2–H10", "group": "H", "length_ang": 1.488, "bond_order": 0.85, "charge": -0.24, "angle_from_the_leaving_atom": 105}, {"atoms": "Si2–H11", "group": "H", "length_ang": 1.488, "bond_order": 0.85, "charge": -0.24, "angle_from_the_leaving_atom": 105}]}, {"point": "intermediate 3", "what": "an adduct", "molecules": "SiH₇NOF⁻ + 2 H₂O", "free_energy_at_25_C_kJ_per_mol": {"ωB97M-V": 26.9, "PBE0-D3(BJ)": 31.0, "r²SCAN-D4": 20.8, "LC-ωPBE-D3(BJ)": 33.9, "CCSD(T)": 32.5, "ωB97M-V in C-PCM": 22.1}, "energy_without_thermal_terms_by_ωB97M-V_kJ_per_mol": -51.3, "centre": "Si2", "centre's_charge": 1.06, "centre's_neighbours": [{"atoms": "Si2–H3", "group": "H, which leaves", "length_ang": 1.55, "bond_order": 0.78, "charge": -0.32}, {"atoms": "Si2–N1", "group": "NH₃", "length_ang": 2.067, "bond_order": 0.39, "charge": -0.75, "hydrogen_bonds_accepted": 0, "angle_from_the_leaving_atom": 86}, {"atoms": "Si2–F4", "group": "F", "length_ang": 1.846, "bond_order": 0.34, "charge": -0.68, "hydrogen_bonds_accepted": 1, "angle_from_the_leaving_atom": 171}, {"atoms": "Si2–O7", "group": "OH", "length_ang": 1.793, "bond_order": 0.54, "charge": -0.91, "hydrogen_bonds_accepted": 1, "angle_from_the_leaving_atom": 96}, {"atoms": "Si2–H10", "group": "H", "length_ang": 1.53, "bond_order": 0.76, "charge": -0.31, "angle_from_the_leaving_atom": 93}, {"atoms": "Si2–H11", "group": "H", "length_ang": 1.525, "bond_order": 0.76, "charge": -0.3, "angle_from_the_leaving_atom": 94}]}, {"point": "saddle 4", "what": "Between the two ends of its descents, Si2–H3 breaks.", "unstable_mode_per_cm": "390i", "that_mode_mostly_changes": ["Si2–H3"], "free_energy_at_25_C_kJ_per_mol": {"ωB97M-V": 63.8, "PBE0-D3(BJ)": 61.3, "r²SCAN-D4": 51.9, "LC-ωPBE-D3(BJ)": 69.8, "CCSD(T)": 74.9, "ωB97M-V in C-PCM": 62.6}, "energy_without_thermal_terms_by_ωB97M-V_kJ_per_mol": 3.7, "centre": "Si2", "centre's_charge": 1.3, "centre's_neighbours": [{"atoms": "Si2–H3", "group": "H, which leaves", "length_ang": 2.314, "bond_order": 0.23, "charge": -0.47}, {"atoms": "Si2–N1", "group": "NH₃", "length_ang": 2.021, "bond_order": 0.41, "charge": -0.77, "hydrogen_bonds_accepted": 0, "angle_from_the_leaving_atom": 86}, {"atoms": "Si2–F4", "group": "F", "length_ang": 1.73, "bond_order": 0.47, "charge": -0.67, "hydrogen_bonds_accepted": 0, "angle_from_the_leaving_atom": 90}, {"atoms": "Si2–O7", "group": "OH", "length_ang": 1.717, "bond_order": 0.61, "charge": -0.96, "hydrogen_bonds_accepted": 0, "angle_from_the_leaving_atom": 174}, {"atoms": "Si2–H10", "group": "H", "length_ang": 1.484, "bond_order": 0.81, "charge": -0.26, "angle_from_the_leaving_atom": 74}, {"atoms": "Si2–H11", "group": "H", "length_ang": 1.484, "bond_order": 0.81, "charge": -0.26, "angle_from_the_leaving_atom": 75}]}, {"point": "intermediate 4", "what": "an intermediate with the bond broken and a new group on the centre", "molecules": "SiH₆NOF + H⁻ + 2 H₂O", "free_energy_at_25_C_kJ_per_mol": {"ωB97M-V": 33.7, "PBE0-D3(BJ)": 31.3, "r²SCAN-D4": 21.0, "LC-ωPBE-D3(BJ)": 41.1, "CCSD(T)": 43.0, "ωB97M-V in C-PCM": 27.6}, "energy_without_thermal_terms_by_ωB97M-V_kJ_per_mol": -32.3, "centre": "Si2", "centre's_charge": 1.39, "centre's_neighbours": [{"atoms": "Si2–H3", "group": "H, which leaves", "length_ang": 3.739, "bond_order": 0, "charge": -0.56}, {"atoms": "Si2–N1", "group": "NH₃", "length_ang": 2.047, "bond_order": 0.4, "charge": -0.78, "hydrogen_bonds_accepted": 0, "angle_from_the_leaving_atom": 59}, {"atoms": "Si2–F4", "group": "F", "length_ang": 1.722, "bond_order": 0.47, "charge": -0.68, "hydrogen_bonds_accepted": 0, "angle_from_the_leaving_atom": 125}, {"atoms": "Si2–O7", "group": "OH", "length_ang": 1.662, "bond_order": 0.75, "charge": -0.95, "hydrogen_bonds_accepted": 0, "angle_from_the_leaving_atom": 33}, {"atoms": "Si2–H10", "group": "H", "length_ang": 1.486, "bond_order": 0.84, "charge": -0.25, "angle_from_the_leaving_atom": 112}, {"atoms": "Si2–H11", "group": "H", "length_ang": 1.486, "bond_order": 0.84, "charge": -0.25, "angle_from_the_leaving_atom": 113}]}, {"point": "saddle 5", "what": "Between the two ends of its descents, H12 moves from O7 to O5 and H16 moves from O5 to H3.", "unstable_mode_per_cm": "1324i", "that_mode_mostly_changes": ["H3–H16", "O5–H16"], "free_energy_at_25_C_kJ_per_mol": {"ωB97M-V": 41.7, "PBE0-D3(BJ)": 38.5, "r²SCAN-D4": 21.1, "LC-ωPBE-D3(BJ)": 49.5, "CCSD(T)": 53.2, "ωB97M-V in C-PCM": 34.1}, "energy_without_thermal_terms_by_ωB97M-V_kJ_per_mol": -16.3, "centre": "Si2", "centre's_charge": 1.39, "centre's_neighbours": [{"atoms": "Si2–H3", "group": "H₂, which leaves", "length_ang": 5.141, "bond_order": 0, "charge": -0.48}, {"atoms": "Si2–N1", "group": "NH₃", "length_ang": 2.05, "bond_order": 0.39, "charge": -0.77, "hydrogen_bonds_accepted": 0, "angle_from_the_leaving_atom": 100}, {"atoms": "Si2–F4", "group": "F", "length_ang": 1.717, "bond_order": 0.48, "charge": -0.67, "hydrogen_bonds_accepted": 0, "angle_from_the_leaving_atom": 81}, {"atoms": "Si2–O7", "group": "OH", "length_ang": 1.662, "bond_order": 0.73, "charge": -0.93, "hydrogen_bonds_accepted": 1, "angle_from_the_leaving_atom": 26}, {"atoms": "Si2–H10", "group": "H", "length_ang": 1.485, "bond_order": 0.84, "charge": -0.25, "angle_from_the_leaving_atom": 99}, {"atoms": "Si2–H11", "group": "H", "length_ang": 1.485, "bond_order": 0.85, "charge": -0.24, "angle_from_the_leaving_atom": 141}], "other_changing_bonds": [{"atoms": "H3–H16", "length_ang": 1.06, "bond_order": 0.5}, {"atoms": "O5–H16", "length_ang": 1.206, "bond_order": 0.43}]}, {"point": "the products' complex", "molecules": "SiH₅NOF⁻ + H₂ + 2 H₂O", "free_energy_at_25_C_kJ_per_mol": {"ωB97M-V": -57.3, "PBE0-D3(BJ)": -48.9, "r²SCAN-D4": -66.6, "LC-ωPBE-D3(BJ)": -49.4, "CCSD(T)": -55.3, "ωB97M-V in C-PCM": -57.5}, "energy_without_thermal_terms_by_ωB97M-V_kJ_per_mol": -98.2, "centre": "Si2", "centre's_charge": 1.36, "centre's_neighbours": [{"atoms": "Si2–H3", "group": "H₂, which leaves", "length_ang": 4.411, "bond_order": 0, "charge": 0.01}, {"atoms": "Si2–N1", "group": "NH₃", "length_ang": 2.181, "bond_order": 0.32, "charge": -0.77, "hydrogen_bonds_accepted": 0}, {"atoms": "Si2–F4", "group": "F", "length_ang": 1.736, "bond_order": 0.46, "charge": -0.68, "hydrogen_bonds_accepted": 0}, {"atoms": "Si2–O7", "group": "O", "length_ang": 1.61, "bond_order": 0.91, "charge": -1.08, "hydrogen_bonds_accepted": 2}, {"atoms": "Si2–H10", "group": "H", "length_ang": 1.492, "bond_order": 0.82, "charge": -0.27}, {"atoms": "Si2–H11", "group": "H", "length_ang": 1.492, "bond_order": 0.82, "charge": -0.27}], "imaginary_modes_counted_as_real_per_cm": ["9i"]}], "barrier": {"at_25_C_kJ_per_mol": {"ωB97M-V": 64.5, "PBE0-D3(BJ)": 65.1, "r²SCAN-D4": 55.2, "LC-ωPBE-D3(BJ)": 70.8, "CCSD(T)": 74.9, "ωB97M-V in C-PCM": 62.6}, "range_over_the_methods_kJ_per_mol": 19.7, "that_range_as_percent_of_ωB97M-V's_barrier": 31, "by_ωB97M-V_it_runs": "from the separate reactants to saddle 3", "its_parts_by_ωB97M-V_kJ_per_mol": {"energy_in_a_vacuum": -20.1, "the_continuum": 10.7, "zero_point_energy": 18.1, "thermal_enthalpy": -7.0, "minus_T_times_entropy": 62.7}, "the_same_rise_by_the_structures'_B3LYP-D4_kJ_per_mol": 81.6}, "rates": [{"celsius": 25, "barrier_by_ωB97M-V_kJ_per_mol": 64.5, "log10_of_the_rate_per_second_with_1_mol_per_L_of_etchant": {"ωB97M-V": 1.5, "PBE0-D3(BJ)": 1.4, "r²SCAN-D4": 3.1, "LC-ωPBE-D3(BJ)": 0.4, "CCSD(T)": -0.3, "ωB97M-V in C-PCM": 1.8}, "log10_of_the_dilute_rate_constant_from_the_separate_reactants_by_ωB97M-V_L_per_mol_s": 1.5}, {"celsius": 80, "barrier_by_ωB97M-V_kJ_per_mol": 75.4, "log10_of_the_rate_per_second_with_1_mol_per_L_of_etchant": {"ωB97M-V": 1.7, "PBE0-D3(BJ)": 1.6, "r²SCAN-D4": 3.1, "LC-ωPBE-D3(BJ)": 0.8, "CCSD(T)": 0.3, "ωB97M-V in C-PCM": 2.1}}], "other_minima": [{"point": "intermediate 5", "what": "an adduct", "molecules": "SiH₇NO + F⁻ + 2 H₂O", "free_energy_at_25_C_kJ_per_mol": {"ωB97M-V": 23.7, "PBE0-D3(BJ)": 21.7, "r²SCAN-D4": 16.2, "LC-ωPBE-D3(BJ)": 26.1, "CCSD(T)": 26.5, "ωB97M-V in C-PCM": 21.6}, "energy_without_thermal_terms_by_ωB97M-V_kJ_per_mol": -49.4, "centre": "Si2", "centre's_charge": 1.01, "centre's_neighbours": [{"atoms": "Si2–H3", "group": "H, which leaves", "length_ang": 1.494, "bond_order": 0.87, "charge": -0.22}, {"atoms": "Si2–N1", "group": "NH₃", "length_ang": 2.071, "bond_order": 0.36, "charge": -0.79, "hydrogen_bonds_accepted": 0, "angle_from_the_leaving_atom": 85}, {"atoms": "Si2–O7", "group": "OH", "length_ang": 1.708, "bond_order": 0.66, "charge": -0.9, "hydrogen_bonds_accepted": 1, "angle_from_the_leaving_atom": 122}, {"atoms": "Si2–H10", "group": "H", "length_ang": 1.542, "bond_order": 0.81, "charge": -0.28, "angle_from_the_leaving_atom": 97}, {"atoms": "Si2–H11", "group": "H", "length_ang": 1.495, "bond_order": 0.87, "charge": -0.22, "angle_from_the_leaving_atom": 114}]}], "net_reaction": {"about": "That bond's reaction with the neutral reagent, between separate molecules in the continuum with no explicit water, each at 1 mol/L but for water, which is pure. Against eight measured equilibria, ωB97M-V's net reactions are 28 kJ/mol (109%) too favourable for the four in which HF replaces a borate's OH, and 6 (47%) off on average for the rest. Against the NBS tables (Wagman et al., J. Phys. Chem. Ref. Data 11, Suppl. 2, 1982), ωB97M-V in SMD hydrates a lone HF 14 kJ/mol (43%) too weakly, and a water 4 kJ/mol (16%) too strongly, which by itself makes the side with HF too high.", "smiles": "F + N[SiH3] >> N[SiH2]F + [H][H]", "free_energy_at_25_C_kJ_per_mol": {"ωB97M-V": -121.5, "PBE0-D3(BJ)": -112.2, "r²SCAN-D4": -127.0, "LC-ωPBE-D3(BJ)": -116.5, "CCSD(T)": -120.0, "ωB97M-V in C-PCM": -125.6}, "energy_without_thermal_terms_by_ωB97M-V_kJ_per_mol": -119.0}, "other_saddles_or_held_points": {"about": "These are the structures' own B3LYP-D4 energies, with no thermal terms, above the reactants' complex. None is on the paths above.", "list": [{"between": ["intermediate 5", "intermediate 3"], "is_a_saddle": true, "energy_kJ_per_mol": 24.1, "changing_bonds_ang": ["Si–F 2.33"]}, {"between": ["the products' complex", "intermediate 3"], "is_a_saddle": true, "energy_kJ_per_mol": 62.3, "changing_bonds_ang": ["Si–H 2.03", "H–H 0.93", "O–H 1.38"]}, {"between": ["the products' complex", "intermediate 1"], "is_a_saddle": true, "energy_kJ_per_mol": 74.6, "changing_bonds_ang": ["Si–H 2.01", "H–H 0.92", "O–H 1.39"]}]}, "starts_in_the_search": 8437, "series": ["Si–H, with H or NH₂ on the centre, in which what changes is the number of NH₂ groups on the centre", "SiH₂(NH₂)–H with each etchant"], "structures_ang": {"the separate cluster": ["N -0.446 -0.321 -0.923", "Si 0.387 0.194 0.498", "H -0.854 -1.256 -0.936", "H -1.079 0.334 -1.383", "H 1.390 -0.844 0.846", "H 1.064 1.480 0.193", "H -0.462 0.414 1.705"], "the reactants' complex": ["N 0.813 1.500 0.446", "Si 1.349 1.659 2.086", "H 0.648 2.814 2.700", "F -1.175 -1.859 -0.624", "O 1.331 -1.250 -0.831", "O -1.899 0.506 0.295", "O -2.220 -2.305 -2.942", "H 0.922 2.315 -0.159", "H 1.124 0.658 -0.055", "H 2.814 1.878 2.257", "H 0.992 0.409 2.801", "H 0.372 -1.520 -0.736", "H 1.810 -1.797 -0.192", "H -1.018 0.941 0.380", "H -1.673 -0.399 -0.045", "H -2.374 -1.434 -3.334", "H -1.816 -2.116 -2.047"], "saddle 1": ["N 0.678 0.842 0.559", "Si 1.115 0.467 -1.095", "H 1.277 -0.970 -1.416", "F -1.078 -0.291 -1.101", "O -1.199 -2.320 0.556", "O -2.698 1.689 -0.744", "O 1.016 -1.435 2.146", "H 1.200 1.611 0.980", "H -0.317 0.963 0.744", "H 2.547 0.947 -1.078", "H 0.531 1.263 -2.203", "H -0.450 -2.132 1.159", "H -1.175 -1.561 -0.086", "H -2.197 2.475 -1.006", "H -2.067 0.927 -0.891", "H 0.978 -0.603 1.592", "H 1.840 -1.871 1.883"], "intermediate 1": ["N 0.256 -1.189 0.278", "Si 0.422 0.040 1.532", "H -0.759 0.878 1.888", "F 0.594 1.309 0.035", "O 2.536 0.976 -1.744", "O -2.388 -1.203 -0.607", "O -1.668 1.415 -1.442", "H 0.675 -0.993 -0.631", "H 0.490 -2.140 0.562", "H 1.750 0.581 1.950", "H 0.267 -0.966 2.687", "H 1.830 1.100 -1.063", "H 3.302 0.657 -1.246", "H -1.460 -1.252 -0.229", "H -2.972 -1.188 0.167", "H -0.832 1.438 -0.923", "H -2.044 0.538 -1.214"], "saddle 2": ["N 0.619 1.437 1.273", "Si -0.386 -0.164 1.500", "H 0.807 -0.967 1.112", "F -1.325 -1.740 1.555", "O 1.412 1.339 -1.113", "O -1.057 -2.736 -0.997", "O 0.084 -0.576 -2.380", "H 1.042 1.442 0.030", "H 1.432 1.494 1.894", "H -0.663 0.033 2.951", "H -1.391 0.325 0.516", "H 0.566 0.168 -1.898", "H 1.270 2.201 -1.531", "H 0.071 2.285 1.448", "H -1.190 -2.435 -0.073", "H -0.652 -0.139 -2.835", "H -0.641 -1.967 -1.450"], "intermediate 2": ["N -1.035 -0.623 -0.549", "Si -0.863 -0.984 1.442", "H 0.471 -1.566 1.141", "F -0.702 -1.282 3.148", "O 2.656 -0.858 -0.781", "O 1.045 1.092 -1.391", "O -0.163 2.875 0.071", "H -0.991 -1.488 -1.096", "H -0.278 0.011 -0.911", "H -1.011 0.482 1.640", "H -2.076 -1.834 1.329", "H -0.613 2.340 0.741", "H 2.161 -1.348 -0.107", "H -1.932 -0.183 -0.777", "H 2.034 -0.092 -1.041", "H 0.310 2.192 -0.519", "H 0.987 1.265 -2.342"], "saddle 3": ["N -0.455 0.746 1.754", "Si -0.400 -1.036 0.758", "H -0.585 -1.746 2.077", "F -0.320 -2.498 -0.198", "O 1.142 -1.655 -2.497", "O 0.498 2.621 -0.408", "O -0.094 0.314 -1.333", "H -0.184 1.523 1.131", "H 0.200 0.757 2.542", "H 1.067 -0.812 0.645", "H -1.782 -0.738 0.294", "H 0.677 -0.842 -2.098", "H 0.854 -2.349 -1.881", "H -1.382 0.963 2.132", "H 0.287 1.700 -0.830", "H -0.986 0.375 -1.703", "H 1.464 2.676 -0.385"], "intermediate 3": ["N -1.888 1.553 -0.981", "Si -1.000 -0.119 -0.152", "H -1.935 -0.941 -1.075", "F -0.030 1.100 0.838", "O 2.464 -1.868 0.472", "O 2.644 0.910 0.877", "O -0.156 -1.520 0.582", "H -2.896 1.578 -0.807", "H -1.752 1.596 -1.994", "H -2.040 -0.022 0.967", "H 0.085 0.022 -1.213", "H 1.464 -1.762 0.495", "H 2.667 -2.147 -0.433", "H -1.492 2.411 -0.587", "H 1.667 1.036 0.858", "H -0.539 -1.773 1.434", "H 2.738 -0.055 0.719"], "saddle 4": ["N -1.313 0.054 -1.295", "Si 0.540 0.694 -0.803", "H 0.501 -0.931 0.843", "F 2.125 1.174 -0.305", "O -1.605 -2.117 0.863", "O 1.633 -0.266 2.905", "O 0.407 1.841 -2.073", "H -2.006 0.805 -1.230", "H -1.618 -0.699 -0.663", "H 1.055 -0.539 -1.448", "H -0.087 1.347 0.375", "H 2.159 0.509 2.658", "H -2.101 -1.774 1.623", "H -1.355 -0.313 -2.251", "H 1.166 -0.536 2.044", "H 1.199 2.390 -2.160", "H -0.699 -1.641 0.917"], "intermediate 4": ["N 1.170 0.087 0.439", "Si -0.245 0.010 1.916", "H -1.214 -0.096 -1.694", "F -1.344 -0.053 3.241", "O 0.377 -2.012 -1.689", "O 0.182 1.962 -1.801", "O -1.476 -0.052 0.800", "H 1.155 -0.745 -0.167", "H 2.104 0.150 0.854", "H 0.430 -1.244 2.341", "H 0.291 1.327 2.346", "H -0.299 -1.262 -1.719", "H -0.087 -2.735 -1.240", "H 1.053 0.897 -0.186", "H -0.379 2.678 -1.464", "H -1.300 -0.062 -0.189", "H -0.418 1.149 -1.790"], "saddle 5": ["N 1.552 1.816 0.775", "Si 0.312 1.491 -0.824", "H -1.202 -3.324 0.148", "F -0.701 1.262 -2.192", "O -2.074 -1.475 -0.830", "O 0.793 -1.983 1.192", "O -0.376 0.294 0.101", "H 1.033 2.062 1.624", "H 2.118 0.992 1.004", "H 1.550 1.205 -1.593", "H -0.127 2.897 -0.636", "H -1.077 -0.303 -0.316", "H -2.964 -1.389 -0.454", "H 2.206 2.585 0.593", "H 0.080 -2.569 0.837", "H -1.629 -2.465 -0.304", "H 0.506 -1.097 0.875"], "the products' complex": ["N 0.355 1.907 -0.272", "Si 0.294 0.130 -1.535", "H 1.976 0.207 2.542", "F 0.401 -1.119 -2.736", "O -1.633 0.208 1.765", "O -0.847 -3.231 -0.517", "O -0.540 -0.660 -0.407", "H -0.583 2.242 -0.038", "H 0.835 1.724 0.613", "H 1.779 0.249 -1.439", "H -0.395 1.061 -2.477", "H -1.177 -0.104 0.908", "H -0.905 0.413 2.369", "H 0.847 2.681 -0.728", "H -1.118 -3.473 0.379", "H 1.429 -0.015 2.061", "H -0.718 -2.220 -0.487"], "intermediate 5": ["N 0.536 -1.320 -0.519", "Si 0.927 0.412 -1.584", "H -0.554 0.493 -1.761", "F -1.302 -0.987 1.586", "O 0.589 0.595 2.435", "O -3.016 0.509 0.398", "O 1.701 0.888 -0.138", "H 1.382 -1.745 -0.128", "H -0.140 -1.200 0.263", "H 1.260 1.742 -2.289", "H 1.618 -0.479 -2.565", "H -0.163 -0.007 2.183", "H 1.041 0.742 1.577", "H 0.131 -2.011 -1.157", "H -3.729 0.666 1.032", "H 2.081 1.776 -0.215", "H -2.361 -0.077 0.883"]}, "run_times": ["search by a learned potential (OrbMol-v2) plus a model of solvation, 2 runs (10 to 17 atoms): 170 to 789 s each on 16 vCPUs (Intel Xeon).", "convergence of saddles, with the descents to their ends, by B3LYP-D4 in C-PCM water, in PySCF, 8 runs (17 atoms): 182 to 533 s each on 4 vCPUs (Intel Xeon).", "relaxation of the lowest candidates by B3LYP-D4 in C-PCM water, in PySCF, 12 runs (2 to 17 atoms): 12 to 322 s each on 4 vCPUs (AMD EPYC, Intel Xeon).", "vibrations by B3LYP-D4 in C-PCM water, in PySCF, 12 runs (17 atoms): 98 to 201 s each on 16 vCPUs (AMD EPYC, Intel Xeon).", "def2-TZVPD single points in PySCF, in four functionals in SMD water, and in ωB97M-V also in C-PCM and a vacuum, 19 runs (2 to 17 atoms): 5 to 263 s each on 4 vCPUs (AMD EPYC, Intel Xeon).", "search by a learned potential (OrbMol-v2) plus a model of solvation, 4 runs (2 to 7 atoms): 11 to 27 s each on 4 vCPUs (AMD EPYC).", "vibrations by B3LYP-D4 in C-PCM water, in PySCF, 5 runs (2 to 10 atoms): 4 to 75 s each on 4 vCPUs (AMD EPYC, Intel Xeon)."]}